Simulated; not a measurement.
{"material": "amorphous SiO₂/largely crystalline HfO₂ with an oxide layer of 75% Tl and 25% Al", "family": "dipole layers between amorphous silica and largely crystalline hafnia", "design": {"dopant": "Al", "codopant": "Tl", "share": 75}, "added_cations_1e14_per_cm2": {"Al": 1.81, "Tl": 5.44}, "method": "Learned potentials made this structure. NEP89 quenched the two films, and PET-MAD relaxed them, and then, with every mass set to 25 u, melted the middle of the stack at 5000 K, held it at 3200 K for 4.5 ps, cooled it to 1400 K in 9 ps and then to 100 K, and relaxed it. r²SCAN at 500 eV (PAW, Γ point, dipole correction) then relaxed it for up to 12 steps, towards 0.12 eV/Å. Atoms tagged 0 stayed where the potentials put them, and those tagged 2 moved as one body. The undoped stacks' and crystalline oxides' values were calculated beforehand in the DFT code, with the same PAW files. A threshold shift is the vacuum step of a blank, which is the same stack with a layer of HfO₂, less this stack's.", "check_against_measurements": "This method missed its check: for six elements, differences between mean shifts were 0.32 V off, where 0.25 was allowed and predicting no change gives 0.44. That supports a large change's direction, and not its size. The other quantities are unchecked. Measured with Al alone, in other stacks: +40 mV for each 10¹⁴/cm² (Suarez-Segovia et al., IEEE Electron Device Letters), and +0.12 V for 0.56 nm of its oxide (Zheng et al., IEEE Transactions on Electron Devices, 2022). No measured shift was compared for Tl.", "limits": "There is no silicon channel, gate metal or fixed charge, and the layer was put at the interface by hand. The potentials have no explicit long-range electrostatics. PET-MAD's energies favour large dipoles more than r²SCAN's do, so it probably exaggerates differences between layers. The slab's free faces can set its gap. The melt's height is fixed by an assumed volume for each oxide, which the added thickness mostly repeats.", "note": "This is one small glass. Its step scatters from glass to glass by 0.6 to 1.2 V, depending on the layer, so only the mean of many is a prediction. A state's shares are as the DFT code divides it among the atoms, and another division would give other shares.", "zero_of_the_shifts": "The blank only adds HfO₂ to HfO₂, which should shift nothing, yet its vacuum step lies 0.26 ± 0.05 V from that of the stack with no layer, for an unknown cause. So the zero of these shifts is unsure by about that much, and those from the blank were mostly more negative than the measured ones.", "threshold_shift_of_all_cells_V": {"mean": -1.077, "standard_error": 0.091, "cells": 123, "mean_from_the_stack_with_no_layer": -0.815}, "r2SCAN": {"vacuum_step_hafnia_less_silica_eV": -0.032, "slab_gap_eV": 3.256, "highest_filled_state_shares": {"Si": 0.0, "O": 0.66, "Hf": 0.02, "Tl": 0.32, "Al": 0.0}, "lowest_empty_state_shares": {"Si": 0.01, "O": 0.29, "Hf": 0.02, "Tl": 0.68, "Al": 0.0}, "threshold_shift_V": -1.441, "largest_force_left_eV_per_angstrom": 0.106, "dopants": {"Al": {"effective_coordination_number": 3.97, "oxygen_bond_angstrom": 1.758, "share_of_its_oxygens_on_Si": 0.14, "share_of_its_oxygens_on_Hf": 0.71}, "Tl": {"effective_coordination_number": 2.7, "oxygen_bond_angstrom": 2.543, "share_of_its_oxygens_on_Si": 0.08, "share_of_its_oxygens_on_Hf": 0.85}}, "Si_O_Si_bridges": 47, "oxygens_on_one_Si": 2, "O_O_bonds": 0}, "structure_from_the_learned_potentials": {"cell_angstrom": [10.5, 10.5, 29.0], "elements": "Si Si O O O O O Si O O Si O O O Si O O O Si O O Si Si O O O O Si O O O O Si O Si O Si O Si O O O O O Si O Si Si Si O O Si Si O O O O O O Si O O O O O Si O Si Si O Si O O O O Hf O Hf Hf Hf O O O O O O Hf Hf Hf O O O Hf Hf Hf O O O O O Hf O O O O Hf Hf O O Hf O Hf O O O Hf Hf O O O Hf Hf O O Hf O Hf Hf O Hf O Hf O O O O O O O O O O O O Tl O O O Al O Tl Tl Tl Tl Al O O Tl", "tags": "00011101010000001100100100011011000111101101111110000000010110110001011022212212211211211212211211212222111122221212121212111122212211111111222211111111111111", "positions_angstrom": [[7.484, 8.54, 6.173], [7.099, 0.85, 6.161], [1.597, 6.34, 5.83], [5.43, 0.59, 11.925], [5.414, 4.494, 12.112], [8.12, 0.158, 11.609], [4.735, 9.194, 8.839], [1.844, 9.228, 11.606], [6.748, 2.186, 5.295], [0.329, 9.877, 11.571], [2.865, 2.581, 6.298], [6.34, 3.605, 7.405], [8.898, 7.745, 6.219], [1.711, 3.65, 5.861], [1.023, 4.974, 6.472], [5.766, 0.5, 7.061], [2.77, 5.197, 12.268], [8.065, 4.951, 11.714], [5.43, 6.338, 5.936], [4.28, 2.982, 5.658], [6.964, 2.555, 11.073], [6.027, 9.98, 8.311], [9.657, 0.68, 7.991], [9.942, 1.895, 11.208], [5.428, 6.012, 7.551], [2.886, 7.628, 7.787], [1.308, 4.886, 8.074], [3.862, 4.078, 11.767], [1.32, 6.326, 10.359], [9.919, 5.189, 6.28], [6.597, 0.35, 9.551], [0.114, 5.653, 12.614], [6.574, 5.019, 8.188], [10.076, 2.051, 8.786], [5.82, 3.424, 5.864], [1.594, 2.872, 10.171], [6.771, 0.941, 11.043], [3.623, 2.553, 12.401], [1.488, 6.224, 11.978], [6.456, 7.503, 5.507], [3.648, 1.284, 10.122], [10.045, 4.476, 9.856], [7.07, 8.876, 7.721], [1.804, 7.794, 12.418], [6.763, 4.173, 11.208], [6.464, 4.817, 9.754], [8.956, 5.663, 12.933], [3.863, 1.062, 11.725], [9.632, 0.289, 10.93], [3.097, 2.569, 7.897], [2.08, 8.963, 5.701], [1.762, 10.338, 6.532], [2.645, 7.499, 6.183], [8.332, 1.097, 7.181], [2.472, 10.2, 7.975], [7.482, 9.965, 5.361], [10.321, 6.966, 8.231], [2.464, 8.859, 10.16], [4.007, 6.961, 5.493], [0.454, 5.703, 9.175], [2.85, 10.384, 12.249], [2.395, 1.121, 5.777], [9.497, 10.272, 9.359], [3.858, 3.904, 10.139], [0.201, 0.15, 6.861], [9.241, 6.435, 7.11], [7.943, 5.784, 7.801], [10.499, 2.908, 10.04], [3.154, 8.936, 8.709], [8.484, 7.187, 13.068], [3.035, 2.66, 9.485], [5.884, 4.93, 5.209], [5.654, 4.197, 21.775], [5.656, 7.697, 21.768], [8.181, 0.704, 21.969], [0.131, 7.729, 19.636], [8.178, 7.702, 21.966], [4.397, 0.697, 23.352], [2.812, 9.448, 18.568], [9.647, 4.2, 23.364], [2.927, 7.694, 21.959], [1.595, 5.966, 20.063], [2.591, 5.622, 16.283], [0.407, 0.71, 21.771], [9.534, 2.698, 19.467], [7.927, 9.354, 16.25], [4.399, 4.195, 23.358], [7.919, 2.323, 18.248], [8.054, 9.467, 18.264], [5.687, 2.449, 23.732], [6.812, 2.385, 20.105], [0.403, 4.197, 21.781], [9.647, 7.7, 23.353], [5.424, 4.204, 19.656], [0.306, 4.231, 19.733], [3.248, 2.443, 23.787], [1.546, 9.455, 20.14], [6.66, 0.732, 18.041], [0.439, 9.452, 23.715], [6.793, 5.984, 20.156], [1.816, 9.448, 22.248], [0.405, 7.696, 21.77], [2.931, 0.7, 21.962], [3.248, 9.445, 23.773], [9.549, 5.822, 19.722], [0.094, 0.731, 19.596], [5.407, 0.682, 19.654], [6.794, 9.449, 20.024], [8.498, 5.955, 23.786], [9.651, 0.701, 23.356], [5.658, 0.707, 21.773], [1.811, 2.447, 22.261], [0.287, 3.64, 15.456], [5.687, 9.448, 23.72], [3.977, 7.8, 18.041], [7.063, 5.95, 22.257], [2.844, 6.064, 18.273], [8.179, 4.2, 21.978], [1.469, 0.632, 18.134], [3.249, 5.95, 23.784], [2.872, 2.352, 18.37], [7.066, 9.452, 22.256], [1.556, 2.449, 20.088], [4.304, 5.977, 19.795], [5.396, 7.698, 19.641], [6.698, 7.603, 18.074], [4.396, 7.695, 23.347], [1.811, 5.944, 22.26], [8.5, 9.451, 23.784], [8.013, 6.051, 18.408], [0.438, 5.952, 23.732], [7.063, 2.451, 22.263], [2.695, 2.656, 16.337], [9.21, 0.669, 18.08], [4.249, 9.432, 19.988], [8.939, 5.412, 16.792], [4.014, 4.183, 18.131], [4.31, 2.422, 19.864], [9.557, 9.481, 19.874], [8.239, 2.694, 16.306], [8.499, 2.45, 23.791], [5.687, 5.949, 23.724], [0.439, 2.447, 23.735], [2.928, 4.196, 21.975], [10.266, 7.586, 15.762], [8.591, 4.726, 14.158], [1.476, 7.787, 18.129], [9.234, 7.76, 18.132], [1.698, 4.121, 16.287], [1.386, 4.184, 18.072], [4.842, 4.125, 15.724], [6.55, 7.656, 15.458], [6.719, 7.823, 11.768], [7.007, 0.782, 15.165], [9.116, 4.085, 15.663], [3.967, 0.61, 18.104], [6.902, 4.225, 18.237], [0.677, 1.162, 15.519]]}, "structure_after_r2SCAN": {"cell_angstrom": [10.5, 10.5, 29.0], "elements": "Si Si O O O O O Si O O Si O O O Si O O O Si O O Si Si O O O O Si O O O O Si O Si O Si O Si O O O O O Si O Si Si Si O O Si Si O O O O O O Si O O O O O Si O Si Si O Si O O O O Hf O Hf Hf Hf O O O O O O Hf Hf Hf O O O Hf Hf Hf O O O O O Hf O O O O Hf Hf O O Hf O Hf O O O Hf Hf O O O Hf Hf O O Hf O Hf Hf O Hf O Hf O O O O O O O O O O O O Tl O O O Al O Tl Tl Tl Tl Al O O Tl", "tags": "00011101010000001100100100011011000111101101111110000000010110110001011022212212211211211212211211212222111122221212121212111122212211111111222211111111111111", "positions_angstrom": [[7.484, 8.54, 6.173], [7.099, 0.85, 6.161], [1.597, 6.34, 5.83], [5.454, 0.578, 11.918], [5.476, 4.474, 12.101], [8.15, 0.141, 11.595], [4.735, 9.194, 8.839], [1.872, 9.224, 11.606], [6.748, 2.186, 5.295], [0.35, 9.853, 11.563], [2.865, 2.581, 6.298], [6.34, 3.605, 7.405], [8.898, 7.745, 6.219], [1.711, 3.65, 5.861], [1.023, 4.974, 6.472], [5.766, 0.5, 7.061], [2.866, 5.218, 12.218], [8.118, 4.814, 11.904], [5.43, 6.338, 5.936], [4.28, 2.982, 5.658], [6.995, 2.523, 11.032], [6.027, 9.98, 8.311], [9.657, 0.68, 7.991], [9.99, 1.876, 11.203], [5.428, 6.012, 7.551], [2.886, 7.628, 7.787], [1.308, 4.886, 8.074], [3.928, 4.068, 11.75], [1.381, 6.323, 10.32], [9.919, 5.189, 6.28], [6.614, 0.338, 9.542], [0.214, 5.611, 12.53], [6.574, 5.019, 8.188], [10.076, 2.051, 8.786], [5.82, 3.424, 5.864], [1.616, 2.891, 10.149], [6.798, 0.912, 11.041], [3.657, 2.55, 12.378], [1.572, 6.218, 11.938], [6.456, 7.503, 5.507], [3.661, 1.272, 10.112], [10.053, 4.476, 9.858], [7.07, 8.876, 7.721], [1.859, 7.785, 12.4], [6.839, 4.137, 11.23], [6.583, 4.814, 9.768], [9.148, 5.427, 13.094], [3.893, 1.055, 11.716], [9.659, 0.277, 10.927], [3.097, 2.569, 7.897], [2.08, 8.963, 5.701], [1.762, 10.338, 6.532], [2.645, 7.499, 6.183], [8.332, 1.097, 7.181], [2.472, 10.2, 7.975], [7.482, 9.965, 5.361], [10.321, 6.966, 8.231], [2.475, 8.858, 10.155], [4.007, 6.961, 5.493], [0.461, 5.704, 9.179], [2.875, 10.382, 12.242], [2.395, 1.121, 5.777], [9.522, 10.264, 9.35], [3.913, 3.888, 10.118], [0.201, 0.15, 6.861], [9.241, 6.435, 7.11], [7.943, 5.784, 7.801], [10.518, 2.906, 10.041], [3.154, 8.936, 8.709], [8.598, 6.883, 13.473], [3.06, 2.656, 9.487], [5.884, 4.93, 5.209], [6.724, 4.239, 21.982], [6.727, 7.74, 21.976], [9.252, 0.746, 22.177], [1.192, 7.746, 19.828], [9.249, 7.744, 22.174], [5.468, 0.739, 23.56], [3.878, 9.492, 18.774], [10.718, 4.242, 23.572], [3.998, 7.736, 22.167], [2.648, 6.001, 20.278], [3.691, 5.672, 16.487], [1.477, 0.752, 21.978], [10.617, 2.714, 19.706], [8.927, 9.393, 16.467], [5.469, 4.238, 23.565], [9.006, 2.354, 18.504], [9.123, 9.51, 18.505], [6.758, 2.492, 23.94], [7.874, 2.424, 20.32], [1.473, 4.24, 21.989], [10.718, 7.743, 23.56], [6.493, 4.24, 19.86], [1.377, 4.26, 19.955], [4.318, 2.485, 23.994], [2.606, 9.507, 20.342], [7.732, 0.779, 18.257], [1.509, 9.494, 23.923], [7.859, 6.042, 20.335], [2.886, 9.49, 22.455], [1.476, 7.738, 21.978], [4.002, 0.743, 22.169], [4.319, 9.488, 23.981], [10.607, 5.81, 19.792], [1.18, 0.75, 19.814], [6.462, 0.731, 19.863], [7.859, 9.488, 20.232], [9.568, 5.998, 23.993], [10.721, 0.744, 23.563], [6.728, 0.75, 21.98], [2.882, 2.49, 22.468], [1.232, 3.942, 15.591], [6.757, 9.491, 23.927], [5.051, 7.844, 18.243], [8.134, 5.992, 22.465], [3.896, 6.11, 18.485], [9.249, 4.243, 22.186], [2.531, 0.667, 18.33], [4.319, 5.992, 23.991], [3.926, 2.393, 18.55], [8.136, 9.494, 22.464], [2.643, 2.494, 20.272], [5.355, 6.012, 19.997], [6.45, 7.736, 19.866], [7.733, 7.659, 18.273], [5.466, 7.737, 23.555], [2.881, 5.987, 22.468], [9.57, 9.493, 23.992], [9.037, 6.097, 18.533], [1.508, 5.994, 23.939], [8.134, 2.494, 22.47], [3.626, 2.744, 16.525], [10.287, 0.692, 18.301], [5.306, 9.482, 20.193], [9.66, 5.617, 16.713], [5.078, 4.215, 18.329], [5.371, 2.465, 20.055], [10.622, 9.501, 20.082], [9.392, 2.728, 16.575], [9.57, 2.492, 23.999], [6.757, 5.991, 23.932], [1.51, 2.489, 23.942], [3.998, 4.239, 22.182], [10.846, 7.759, 15.778], [9.193, 4.316, 14.226], [2.549, 7.825, 18.356], [10.287, 7.8, 18.321], [2.67, 4.246, 16.472], [2.398, 4.285, 18.256], [5.794, 4.26, 15.912], [7.103, 7.979, 15.877], [6.752, 7.686, 12.423], [7.967, 0.911, 15.486], [10.005, 4.172, 15.765], [5.034, 0.662, 18.29], [7.985, 4.242, 18.455], [1.538, 1.336, 15.799]]}, "run_times": ["melt and quench of 2 cells with the learned potential PET-MAD, 64 runs (158 atoms): 2,006 to 5,754 s each on 4 vCPUs (AMD EPYC, Intel Xeon).", "r²SCAN relaxation, 123 runs (158 atoms): 98 to 1,261 s each on 16 vCPUs (AMD EPYC, Intel Xeon).", "HSE06 single point, 4 runs (158 atoms): 378 to 661 s each on 16 vCPUs (AMD EPYC, Intel Xeon)."]}